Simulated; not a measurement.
{"formula": "HfZrCSb", "space_group": "P-6m2", "property": "Mössbauer parameters", "of": {"nucleus": "121Sb"}, "method": {"name": "r²SCAN", "program": "dft", "known_error": "In our tests its isomer shifts missed 16 measured ones by 0.5 mm/s on average, and its quadrupole couplings missed 83 measured ones of various elements, three of them Sb's, by 10% in the median."}, "notes": ["The parameters are for atoms at rest. Velocities are for the γ ray of 37.13 keV. The coupling is eQVzz, for the ground level's tabulated quadrupole moment Q of −543 mb (Stone, IAEA, INDC(NDS)-0833, 2021). A site's number counts its element's sites in the structure's order.", "The isomer shift is against InSb, from the density at the nucleus by a straight line that is fitted to the measured shifts of 16 sites. In our tests that line put InSb itself at +0.47 mm/s, and not at zero. How well it ranks similar crystals hasn't been tested.", "Spin–orbit coupling is left out, which can move the gradients at and beside Hf and Sb. In our tests it moved some heavy elements' by next to nothing, and Bi's in Bi₂Se₃ by over half."], "structure": {"cell": {"a": 3.442, "c": 13.791}, "sites": [["Hf", "2g", 0, 0, 0.3391], ["Zr", "2h", "1/3", "2/3", 0.164], ["C", "2i", "2/3", "1/3", 0.2554], ["Sb", "1a", 0, 0, 0], ["Sb", "1d", "1/3", "2/3", 0.5]], "relaxed_in": "r²SCAN", "starting_structure": "a calculated one from the Open Quantum Materials Database"}, "values": {"sites": {"Sb1": {"isomer_shift_mm_per_s": 0.29, "quadrupole_coupling_mm_per_s": 9.2, "Vzz_1e21_V_per_m2": -21.0, "asymmetry": 0, "Vzz_axis": "along c"}, "Sb2": {"isomer_shift_mm_per_s": 0.63, "quadrupole_coupling_mm_per_s": 7.04, "Vzz_1e21_V_per_m2": -16.0, "asymmetry": 0, "Vzz_axis": "along c"}}, "mean_isomer_shift_mm_per_s": 0.46}, "ground_state": {"method": "r²SCAN", "program": "dft", "energy_above_hull_meV_per_atom": 81, "magnetic_order": "none"}, "notes_on_the_results": {"notes": ["By Löwdin's projections, Sb1's valence shell holds 1.59 s and 3.60 p electrons, of which the p orbital along the axis of Vzz holds 1.34 electrons, and the two across it 1.13 each on average; Sb2's valence shell holds 1.54 s and 3.60 p electrons, of which the p orbital along the axis of Vzz holds 1.32 electrons, and the two across it 1.14 each on average. These counts move charge from anions to cations, so they compare only between sites with like neighbours, and to about 0.03 electron. In our tests such counts followed large changes of a gradient, but not always those of about 10%. In a few test crystals an s electron was worth about −19 mm/s of shift, and a p electron +1."]}, "run_times": {"this_property": ["r²SCAN single point with electric field gradients (8 atoms, 3,456 k-points): 15 s on 16 vCPUs (AMD EPYC).", "r²SCAN single point with electric field gradients (8 atoms, 1,805 k-points): 88 s on 4 vCPUs (Intel Xeon).", "r²SCAN single point (8 atoms, 784 k-points): 28 s on 4 vCPUs (AMD EPYC).", "Together these used 12 vCPU-minutes."]}}